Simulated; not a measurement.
{"material": "amorphous SiO₂/largely crystalline HfO₂ with an oxide layer of 50% Ba and 50% Po", "family": "dipole layers between amorphous silica and largely crystalline hafnia", "design": {"dopant": "Ba", "codopant": "Po", "share": 50}, "added_cations_1e14_per_cm2": {"Ba": 3.63, "Po": 3.63}, "method": "Learned potentials made this structure. NEP89 quenched the two films, and PET-MAD relaxed them, and then, with every mass set to 25 u, melted the middle of the stack at 5000 K, held it at 3200 K for 4.5 ps, cooled it to 1400 K in 9 ps and then to 100 K, and relaxed it. r²SCAN at 500 eV (PAW, Γ point, dipole correction) then relaxed it for up to 12 steps, towards 0.12 eV/Å. Atoms tagged 0 stayed where the potentials put them, and those tagged 2 moved as one body. The undoped stacks' and crystalline oxides' values were calculated beforehand in the DFT code, with the same PAW files. A threshold shift is the vacuum step of a blank, which is the same stack with a layer of HfO₂, less this stack's.", "check_against_measurements": "This method missed its check: for six elements, differences between mean shifts were 0.32 V off, where 0.25 was allowed and predicting no change gives 0.44. That supports a large change's direction, and not its size. The other quantities are unchecked. No measured shift was compared for Ba. No measured shift was compared for Po.", "limits": "There is no silicon channel, gate metal or fixed charge, and the layer was put at the interface by hand. The potentials have no explicit long-range electrostatics. PET-MAD's energies favour large dipoles more than r²SCAN's do, so it probably exaggerates differences between layers. The slab's free faces can set its gap. The melt's height is fixed by an assumed volume for each oxide, which the added thickness mostly repeats.", "note": "This is one small glass. Its step scatters from glass to glass by 0.6 to 1.2 V, depending on the layer, so only the mean of many is a prediction. A state's shares are as the DFT code divides it among the atoms, and another division would give other shares.", "zero_of_the_shifts": "The blank only adds HfO₂ to HfO₂, which should shift nothing, yet its vacuum step lies 0.26 ± 0.05 V from that of the stack with no layer, for an unknown cause. So the zero of these shifts is unsure by about that much, and those from the blank were mostly more negative than the measured ones.", "threshold_shift_of_all_cells_V": {"mean": -1.152, "standard_error": 0.073, "cells": 127, "mean_from_the_stack_with_no_layer": -0.888}, "r2SCAN": {"vacuum_step_hafnia_less_silica_eV": 0.603, "slab_gap_eV": 2.86, "highest_filled_state_shares": {"Si": 0.0, "O": 0.95, "Hf": 0.05, "Po": 0.0, "Ba": 0.0}, "lowest_empty_state_shares": {"Si": 0.04, "O": 0.48, "Hf": 0.01, "Po": 0.47, "Ba": 0.0}, "threshold_shift_V": -2.112, "largest_force_left_eV_per_angstrom": 0.111, "dopants": {"Ba": {"effective_coordination_number": 5.41, "oxygen_bond_angstrom": 2.709, "share_of_its_oxygens_on_Si": 0.35, "share_of_its_oxygens_on_Hf": 0.74}, "Po": {"effective_coordination_number": 3.59, "oxygen_bond_angstrom": 2.07, "share_of_its_oxygens_on_Si": 0.6, "share_of_its_oxygens_on_Hf": 0.4}}, "Si_O_Si_bridges": 37, "oxygens_on_one_Si": 22, "O_O_bonds": 0}, "structure_from_the_learned_potentials": {"cell_angstrom": [10.5, 10.5, 30.0], "elements": "Si O O O O O O Si O Si O O Si O Si Si O O O O O O O Si O Si Si Si O Si O O Si O Si O O O Si Si O O O O O O Si Si O O O O O O Si Si O O O O O Si Si O O O O Si O Si O Si O Hf Hf O Hf Hf Hf O O Hf Hf O O Hf Hf O Hf O O O O O O O Hf O Hf Hf O O O Hf O O O O O O Hf O O Hf O O O Hf O O O Hf O O O Hf O Hf O O O O O O O Hf Hf O Hf Hf O O O O O Po O O O Ba O Po O Ba O Ba O Po O O Po O Ba O", "tags": "00010101010100010110011010101001110000010110100111100011001011001011111012222121222122121121212221111221221122111111122222211221112121211221211111111111111111111111", "positions_angstrom": [[4.192, 7.309, 6.373], [10.113, 2.678, 7.049], [5.676, 0.878, 5.251], [5.267, 3.614, 10.965], [7.445, 2.252, 6.756], [6.677, 4.453, 14.853], [2.158, 2.069, 6.528], [7.349, 5.153, 13.552], [2.629, 6.923, 6.146], [1.855, 2.661, 18.478], [1.363, 6.406, 8.474], [4.937, 8.659, 10.18], [7.486, 5.762, 8.707], [6.693, 7.176, 8.594], [5.198, 10.013, 6.07], [8.123, 0.337, 9.873], [8.448, 8.192, 6.506], [7.452, 5.134, 10.201], [4.023, 8.474, 16.512], [10.499, 6.681, 6.106], [5.989, 3.708, 5.383], [3.554, 4.217, 12.98], [5.237, 9.909, 12.619], [3.377, 1.341, 7.323], [0.708, 10.279, 12.534], [1.363, 6.176, 6.846], [0.01, 0.95, 11.615], [5.959, 2.256, 6.133], [8.381, 3.99, 13.135], [1.162, 3.162, 7.209], [6.44, 9.789, 7.091], [10.088, 7.898, 12.234], [0.572, 8.743, 13.209], [9.051, 0.348, 11.202], [8.837, 1.728, 7.354], [5.156, 6.067, 6.014], [8.263, 9.516, 8.91], [6.666, 4.734, 7.753], [5.213, 7.354, 9.211], [1.012, 4.884, 15.324], [4.788, 8.552, 5.467], [2.743, 2.78, 10.954], [4.959, 6.038, 10.114], [4.737, 2.256, 7.233], [6.602, 0.233, 10.452], [1.644, 3.34, 8.765], [6.424, 5.077, 6.159], [5.944, 9.439, 11.244], [9.87, 5.362, 18.683], [4.41, 1.779, 12.597], [1.405, 3.324, 15.427], [8.926, 6.031, 8.024], [8.643, 1.626, 8.961], [3.774, 10.405, 6.739], [4.002, 3.14, 11.909], [9.324, 5.875, 17.264], [4.245, 7.67, 7.971], [7.83, 5.786, 5.659], [7.035, 8.306, 11.632], [1.404, 4.589, 6.523], [3.831, 0.41, 14.719], [4.987, 0.7, 13.644], [8.938, 6.659, 6.513], [8.978, 0.225, 6.741], [6.215, 5.568, 12.446], [2.813, 1.052, 8.82], [10.246, 8.881, 14.624], [2.003, 2.088, 9.744], [0.802, 1.092, 10.191], [5.96, 5.056, 10.951], [0.278, 2.551, 18.032], [8.029, 9.513, 7.299], [10.084, 5.094, 16.037], [9.626, 1.603, 24.322], [4.378, 9.436, 23.221], [0.879, 7.997, 24.746], [6.126, 1.601, 24.323], [8.946, 1.862, 18.24], [9.626, 6.852, 24.321], [4.214, 9.37, 21.152], [2.628, 8.32, 22.929], [7.875, 9.439, 23.224], [2.627, 6.849, 24.318], [4.94, 1.569, 20.376], [0.873, 5.557, 24.688], [0.877, 4.186, 23.22], [10.008, 5.936, 20.567], [7.872, 5.559, 24.695], [1.885, 8.523, 19.474], [1.046, 9.559, 21.11], [7.878, 2.751, 24.748], [9.048, 0.767, 19.917], [6.127, 3.072, 22.933], [1.555, 7.995, 17.487], [7.878, 8.001, 24.749], [4.376, 7.998, 24.747], [7.875, 4.189, 23.222], [5.33, 0.605, 16.896], [10.411, 9.131, 16.803], [3.457, 0.019, 16.749], [7.66, 9.608, 21.244], [2.627, 3.069, 22.928], [4.374, 2.748, 24.747], [3.226, 6.848, 17.218], [7.872, 0.31, 24.697], [9.615, 0.35, 22.737], [7.076, 8.883, 15.244], [6.435, 1.276, 14.174], [0.879, 2.748, 24.746], [2.622, 0.345, 22.736], [2.613, 5.207, 20.445], [6.622, 10.276, 19.023], [4.266, 4.467, 21.074], [6.857, 9.889, 17.09], [0.995, 5.378, 13.74], [2.005, 1.956, 19.928], [0.045, 9.274, 18.826], [0.877, 9.436, 23.22], [9.625, 8.324, 22.933], [6.122, 0.349, 22.737], [0.873, 0.307, 24.69], [4.376, 4.187, 23.22], [2.623, 5.595, 22.735], [7.472, 2.596, 19.494], [2.168, 6.221, 11.371], [6.127, 6.849, 24.322], [6.121, 5.598, 22.735], [3.276, 0.614, 20.643], [4.931, 5.691, 17.24], [8.88, 7.524, 20.353], [4.377, 0.306, 24.692], [1.166, 6.903, 20.55], [6.128, 8.322, 22.933], [7.69, 2.469, 16.726], [9.614, 5.599, 22.736], [7.785, 2.594, 14.788], [6.855, 0.928, 20.541], [9.626, 3.073, 22.933], [2.627, 1.6, 24.32], [9.572, 9.48, 20.561], [4.376, 5.556, 24.691], [2.408, 4.222, 18.668], [3.039, 10.051, 18.842], [0.842, 4.402, 21.127], [9.56, 1.639, 14.831], [6.432, 6.639, 16.247], [8.083, 6.585, 13.921], [8.839, 10.488, 17.165], [0.15, 2.329, 12.38], [5.293, 3.154, 18.129], [2.252, 5.768, 15.846], [1.041, 1.529, 14.548], [9.364, 7.442, 16.909], [1.834, 8.264, 9.912], [7.735, 5.45, 17.272], [10.349, 4.852, 11.445], [2.074, 8.246, 13.328], [8.16, 8.599, 13.464], [6.559, 7.995, 17.748], [2.916, 1.926, 17.455], [2.86, 6.233, 13.21], [1.323, 0.071, 16.122], [5.985, 7.628, 20.297], [3.316, 6.927, 19.27]]}, "structure_after_r2SCAN": {"cell_angstrom": [10.5, 10.5, 30.0], "elements": "Si O O O O O O Si O Si O O Si O Si Si O O O O O O O Si O Si Si Si O Si O O Si O Si O O O Si Si O O O O O O Si Si O O O O O O Si Si O O O O O Si Si O O O O Si O Si O Si O Hf Hf O Hf Hf Hf O O Hf Hf O O Hf Hf O Hf O O O O O O O Hf O Hf Hf O O O Hf O O O O O O Hf O O Hf O O O Hf O O O Hf O O O Hf O Hf O O O O O O O Hf Hf O Hf Hf O O O O O Po O O O Ba O Po O Ba O Ba O Po O O Po O Ba O", "tags": "00010101010100010110011010101001110000010110100111100011001011001011111012222121222122121121212221111221221122111111122222211221112121211221211111111111111111111111", "positions_angstrom": [[4.192, 7.309, 6.373], [10.113, 2.678, 7.049], [5.676, 0.878, 5.251], [5.292, 3.612, 10.94], [7.445, 2.252, 6.756], [6.815, 4.475, 14.885], [2.158, 2.069, 6.528], [7.423, 5.136, 13.538], [2.629, 6.923, 6.146], [2.026, 2.708, 18.525], [1.363, 6.406, 8.474], [4.975, 8.655, 10.196], [7.486, 5.762, 8.707], [6.693, 7.176, 8.594], [5.198, 10.013, 6.07], [8.141, 0.336, 9.886], [8.448, 8.192, 6.506], [7.461, 5.135, 10.197], [4.223, 8.523, 16.457], [10.499, 6.681, 6.106], [5.989, 3.708, 5.383], [3.623, 4.193, 12.987], [5.277, 9.882, 12.644], [3.377, 1.341, 7.323], [0.804, 10.273, 12.487], [1.363, 6.176, 6.846], [0.058, 0.944, 11.612], [5.959, 2.256, 6.133], [8.419, 3.965, 13.069], [1.162, 3.162, 7.209], [6.44, 9.789, 7.091], [10.212, 7.9, 12.185], [0.675, 8.74, 13.179], [9.094, 0.338, 11.201], [8.837, 1.728, 7.354], [5.156, 6.067, 6.014], [8.263, 9.516, 8.91], [6.666, 4.734, 7.753], [5.213, 7.354, 9.211], [1.183, 4.872, 15.361], [4.788, 8.552, 5.467], [2.76, 2.791, 10.946], [4.978, 6.043, 10.126], [4.737, 2.256, 7.233], [6.628, 0.237, 10.473], [1.644, 3.34, 8.765], [6.424, 5.077, 6.159], [5.992, 9.427, 11.268], [10.17, 5.511, 18.736], [4.441, 1.731, 12.514], [1.545, 3.301, 15.378], [8.926, 6.031, 8.024], [8.643, 1.626, 8.961], [3.774, 10.405, 6.739], [4.039, 3.124, 11.893], [9.537, 5.905, 17.326], [4.245, 7.67, 7.971], [7.83, 5.786, 5.659], [7.113, 8.342, 11.659], [1.404, 4.589, 6.523], [3.88, 0.479, 14.712], [5.03, 0.71, 13.62], [8.938, 6.659, 6.513], [8.978, 0.225, 6.741], [6.24, 5.545, 12.466], [2.813, 1.052, 8.82], [10.344, 8.919, 14.581], [2.013, 2.096, 9.745], [0.807, 1.104, 10.17], [5.98, 5.055, 10.96], [0.446, 2.631, 18.058], [8.029, 9.513, 7.299], [10.276, 5.088, 16.105], [9.977, 1.776, 24.359], [4.729, 9.61, 23.258], [1.23, 8.171, 24.783], [6.478, 1.774, 24.36], [9.108, 1.912, 18.25], [9.977, 7.026, 24.358], [4.607, 9.521, 21.181], [2.979, 8.493, 22.966], [8.227, 9.612, 23.261], [2.978, 7.022, 24.355], [5.143, 1.668, 20.406], [1.225, 5.73, 24.725], [1.228, 4.359, 23.257], [10.319, 6.062, 20.642], [8.223, 5.732, 24.732], [2.087, 8.582, 19.43], [1.401, 9.702, 21.084], [8.229, 2.925, 24.785], [9.3, 0.852, 19.894], [6.478, 3.245, 22.97], [1.739, 8.045, 17.425], [8.229, 8.174, 24.786], [4.727, 8.171, 24.784], [8.227, 4.362, 23.26], [5.474, 0.62, 16.869], [10.56, 9.156, 16.826], [3.606, 0.068, 16.772], [7.962, 9.742, 21.27], [2.978, 3.242, 22.964], [4.726, 2.922, 24.784], [3.434, 6.911, 17.172], [8.223, 0.483, 24.734], [9.966, 0.523, 22.774], [7.239, 8.911, 15.22], [6.482, 1.303, 14.111], [1.23, 2.921, 24.783], [2.974, 0.518, 22.773], [2.922, 5.329, 20.462], [6.852, 10.39, 19.018], [4.613, 4.67, 21.059], [7.012, 9.927, 17.131], [1.096, 5.389, 13.779], [2.192, 1.964, 19.947], [0.248, 9.322, 18.826], [1.229, 9.609, 23.257], [9.977, 8.497, 22.97], [6.473, 0.522, 22.774], [1.225, 0.48, 24.727], [4.728, 4.36, 23.257], [2.975, 5.768, 22.772], [7.671, 2.66, 19.504], [2.24, 6.165, 11.383], [6.478, 7.023, 24.359], [6.472, 5.771, 22.772], [3.497, 0.655, 20.681], [5.122, 5.732, 17.148], [9.202, 7.65, 20.421], [4.728, 0.48, 24.729], [1.477, 7.028, 20.617], [6.479, 8.496, 22.97], [7.788, 2.428, 16.704], [9.966, 5.772, 22.773], [7.845, 2.584, 14.789], [7.053, 1.015, 20.581], [9.978, 3.247, 22.97], [2.978, 1.773, 24.357], [9.872, 9.619, 20.617], [4.728, 5.729, 24.728], [2.653, 4.239, 18.725], [3.287, 10.079, 18.842], [1.171, 4.534, 21.159], [9.633, 1.636, 14.781], [6.7, 6.657, 16.339], [8.192, 6.558, 13.853], [9.001, 10.504, 17.158], [0.206, 2.317, 12.376], [5.438, 3.219, 18.198], [2.447, 5.748, 15.839], [1.116, 1.52, 14.562], [9.499, 7.456, 16.861], [1.816, 8.217, 9.999], [7.958, 5.44, 17.383], [10.417, 4.825, 11.493], [2.177, 8.23, 13.298], [8.274, 8.57, 13.481], [6.747, 8.023, 17.802], [3.037, 1.954, 17.453], [2.929, 6.202, 13.212], [1.423, 0.123, 16.122], [6.299, 7.679, 20.425], [3.54, 7.006, 19.195]]}, "run_times": ["melt and quench of 2 cells with the learned potential PET-MAD, 64 runs (164 atoms): 2,503 to 6,316 s each on 4 vCPUs (AMD EPYC, Intel Xeon).", "r²SCAN relaxation, 127 runs (164 atoms): 469 to 2,619 s each on 16 vCPUs (AMD EPYC, Intel Xeon).", "HSE06 single point, 4 runs (164 atoms): 750 to 1,124 s each on 16 vCPUs (AMD EPYC, Intel Xeon)."]}